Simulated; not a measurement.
{"formula": "MgZr2C", "space_group": "R-3m", "property": "relaxed structure and formation energy", "method": {"name": "r²SCAN", "program": "dft", "known_error": "On alloys and other crystals with few anions or none in our tests, it missed measured formation enthalpies by 0.05 eV per atom and volumes by 1.5% on average. Its competing phases and elements may have used any of our builds. Put on one zero, their energies agreed within 0.13 meV per atom in nine of ten, but about one magnetic run in fifty ended in another state."}, "notes": ["A learned potential took the relaxation's first steps, and DFT finished it. No distortion of lower symmetry was looked for, except any that an order of spins or orbitals brings, so the crystal may be unstable against one.", "The hull is built from a list of measured and predicted phases of these elements, in the same method. Most of those were relaxed by a learned potential and then loosely by DFT, which in a few left the potential's cell as it was.", "In our tests the cohesive energies of 22 transition metals missed by 0.4 eV per atom on average, and a compound carries its elements' errors in proportion.", "The states at the Fermi level are averaged over about 0.1 eV.", "The formation energy is relative to hcp Mg, ω-Zr (lower in r²SCAN than its usual form) and graphite.", "Our list of phases has no other structure of this formula, so none was compared."], "structure": {"cell": {"a": 3.326, "c": 23.624}, "sites": [["Mg", "3a", 0, 0, 0], ["Zr", "6c", 0, 0, 0.2195], ["C", "3b", 0, 0, 0.5]], "relaxed_in": "r²SCAN", "before_relaxation": {"source": "a calculated one from the Alexandria database", "space_group": "R-3m", "cell": {"a": 3.338, "c": 23.59}, "sites": [["Mg", "3a", 0, 0, 0], ["Zr", "6c", 0, 0, 0.2197], ["C", "3b", 0, 0, 0.5]]}}, "values": {"formation_energy_eV_per_atom": -0.561, "energy_above_hull_meV_per_atom": 0, "cohesive_energy_eV_per_atom": 5.74, "band_gap_eV": 0.0, "states_at_fermi_level_per_eV_per_atom": 0.36, "unenhanced_sommerfeld_coefficient_mJ_per_K2_per_mol_of_atoms": 0.84, "density_g_per_cm3": 4.81, "volume_Å3_per_atom": 18.86, "magnetic_order": "none", "dimensions_of_bonding": 3, "is_polar": false, "nearest_neighbours_Å": {"Zr–C": 2.29, "Mg–Zr": 3.3}, "neighbours": {"Mg": "6 Zr at 3.30 Å and 6 Mg at 3.33 Å [cuboctahedron]", "Zr": "3 C at 2.29 Å, 9 Zr (3 at 3.15 and 6 at 3.33 Å) and 3 Mg at 3.30 Å", "C": "6 Zr at 2.29 Å [CZr₆ octahedron, angles 87 to 93°]"}, "lowest_mixture_of_other_formulas": [{"formula": "Zr3C2", "space_group": "Fddd", "share_of_atoms": 0.625, "formation_energy_eV_per_atom": -0.885, "structure_is_from": "OQMD"}, {"formula": "MgZr", "space_group": "P4/nmm", "share_of_atoms": 0.25, "formation_energy_eV_per_atom": -0.023, "structure_is_from": "OQMD"}, {"formula": "Mg", "share_of_atoms": 0.125}], "energy_above_that_mixture_meV_per_atom": -2}, "notes_on_the_results": {"notes": ["Through its 3 C, Zr shares edges with 3 Zr, and corners with 9 Zr (Zr–C–Zr 93 to 180°). That count leaves out Mg.", "The relaxed crystal is itself among the listed phases, one from Alexandria.", "No lower state came from starting with parallel spins."]}, "run_times": {"relaxation_and_ground_state": ["The learned potential PET-MAD, first guess at the structure, which DFT may not use (4 atoms): 12 s on 4 vCPUs (AMD EPYC).", "r²SCAN single point, 4 runs (4 atoms): from 5 s (512 k-points, light settings) to 10 s (512 k-points, spin-polarised, light settings) on 4 vCPUs (Intel Xeon), summing to 30 s.", "r²SCAN relaxation (4 atoms, 578 k-points, 5 steps): 15 s on 4 vCPUs (Intel Xeon).", "r²SCAN relaxation (4 atoms, 3,200 k-points, 5 steps): 8 s on 16 vCPUs (AMD EPYC).", "r²SCAN single point with band energies (4 atoms, 722 k-points, bands at 319 k-points): 29 s on 4 vCPUs (Intel Xeon).", "Together these used 7.9 vCPU-minutes."]}}